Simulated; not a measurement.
{"formula": "Fe6Ga5", "space_group": "C2/m", "property": "vacancy", "of": {"defect": "Ga vacancy", "site": ["Ga", "4i", 0.1183, 0, 0.4726], "charge": 0}, "method": {"name": "r²SCAN supercell, relaxed in a fixed cell", "program": "dft", "known_error": "In 25 pure metals the vacancy's energy was 0.3 eV from the measured one on average and up to 1.1 eV off; no alloy or metallic compound was checked, and of magnetic compounds only two oxides, whose O vacancies were 0.3 and 0.9 eV too high."}, "notes": ["It is in a ferromagnetic supercell of 88 atoms that repeats every 10.7 Å.", "In the compound the chemical potential of Ga is at most its element's, and wherever it is lower, the vacancy costs less by as much.", "An element's sites are numbered in the order in which the structure lists them.", "The remaining notes are on the crystal's structure and ground state.", "r²SCAN puts the magnetic metals Cr, Fe and Co too low in energy beside many of their compounds, so one that has been made can seem unstable, most of all where that element is among its competing phases.", "r²SCAN can give a metal moments that are too large, or that the real one lacks, and can choose the wrong order."], "values": {"formation_energy_with_its_atom_put_in_its_element_eV": 1.42, "the_same_with_no_atom_moved_eV": 1.75, "element_as": "α-Ga (space group Cmce)", "change_of_net_moment_muB": 0.9}, "structure": {"cell": {"a": 10.052, "b": 7.88, "c": 7.648, "beta": 107.08}, "sites": [["Fe", "4e", 0.25, 0.25, 0], ["Fe", "4g", 0, 0.207, 0], ["Fe", "4i", 0.1082, 0, 0.8112], ["Fe", "4i", 0.3678, 0, 0.4944], ["Fe", "8j", 0.2236, 0.2753, 0.3298], ["Ga", "4i", 0.1183, 0, 0.4726], ["Ga", "4i", 0.1878, 0, 0.1613], ["Ga", "4i", 0.3745, 0, 0.9055], ["Ga", "8j", 0.0387, 0.3026, 0.7049]], "relaxed_in": "r²SCAN", "starting_structure": "a calculated one from the Materials Project"}, "ground_state": {"method": "r²SCAN", "program": "dft", "energy_above_hull_meV_per_atom": 11, "magnetic_order": "ferromagnetic"}, "notes_on_the_results": {"notes": ["Of the sites that DFT relaxed, the cheapest is Ga1.", "Relaxing moves the nearest atoms: 7 Fe by between 0.08 Å inwards and 0.10 Å outwards; 2 Ga by 0.17 to 0.30 Å inwards.", "A learned potential (PET-OMat) gave DFT its first guesses, and found no other low minimum by pushing the atoms around this vacancy. From the undistorted crystal, DFT reached the same energy. Also relaxed: Ga3, 0.33 eV higher (its largest move is Fe's 0.29 Å and its shortest new contact is Fe–Fe at 3.07 Å); Ga2, 0.39 eV higher (its largest move is Fe's 0.21 Å); Ga4, 0.61 eV higher (its largest move is Ga's 0.16 Å). That comparison is only on the relaxation's coarser k-points."]}, "run_times": {"this_property": ["The learned potential PET-OMat, relaxations of a supercell with a vacancy (87 atoms, 4 defect positions): 38 s on 16 vCPUs (AMD EPYC).", "r²SCAN relaxation in a fixed cell, 6 runs (18 k-points, spin-polarised): from 4.9 min (88 atoms, 4 steps) to 7.7 min (87 atoms, 5 steps) on 16 vCPUs (AMD EPYC), summing to 37 min.", "r²SCAN single point, 6 runs (spin-polarised): from 19 s (22 atoms, 72 k-points) to 5.3 min (87 atoms, 18 k-points) on 16 vCPUs (AMD EPYC), summing to 18 min.", "r²SCAN single point (87 atoms, 147 k-points, spin-polarised): 13 min on 32 vCPUs (AMD EPYC).", "Together these used 22 vCPU-hours.", "Its runs, timed or not, include those on the perfect crystal, but not any shared ones behind its element's energy."]}}